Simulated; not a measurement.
{"formula": "Bi2O2(SeO4)", "space_group": "Ccce", "property": "point defect", "of": {"defect": "Bi vacancy"}, "method": {"name": "r²SCAN supercell at one k-point, searched from several starting structures in PBEsol, corrected for its size, and set against HSE06's band edges", "program": "VASP 6.6.1, with our DFT code for the band edges and the permittivity, and pydefect 0.10.1 for the correction"}, "notes": ["Charges from +3 to −3 were calculated, in a supercell of 72 atoms whose images lie 10.0 Å apart. There, at one mean-value k-point, away from Γ, VASP relaxed 44 defect structures with PBEsol, and then, with r²SCAN, the best at each charge that the defect held. A relaxation stops, often at its first step in the second functional, once it is predicted to gain under 4 meV more in the first or 8 meV in the second, and that gain is counted. One that runs out of steps may have up to 50 meV left. The size correction (after Kumagai and Oba) uses a static permittivity of 23 to 63 by axis.", "At a charge of −1 or above, the vacancy's holes can bond the anions around it in many ways. So further starting structures brought those anions together, or moved one towards the empty site. The most promising new structures, if any, were also relaxed in r²SCAN, and count where it finds them clearly lower. A still lower one isn't ruled out.", "The remaining notes are on the crystal's structure and ground state.", "With spin–orbit coupling a gap in r²SCAN is usually too narrow, so it needn't be nearer the real one than the gap without."], "caution": "Some of these results are doubtful; see the notes after them.", "structure": {"origin_choice": 2, "cell": {"a": 5.727, "b": 15.221, "c": 5.746}, "sites": [["Bi", "8f", 0, 0.5788, 0.25], ["Se", "4a", 0, 0.25, 0.25], ["O", "8h", 0.25, 0, 0.0116], ["O", "16i", 0.1569, 0.1803, 0.4063]], "relaxed_in": "r²SCAN", "starting_structure": "a guess, made by putting other elements into another crystal's structure, and relaxing or resizing it with learned potentials"}, "values": {"host_band_gap_eV": 3.53, "stable_charges": [2, 1, -3], "further_charges_may_be_stable": true, "transition_levels": [{"charges": "+2/+1", "above_valence_band_eV": 0.58, "below_conduction_band_eV": 2.95}, {"charges": "+1/-3", "above_valence_band_eV": 1.11, "below_conduction_band_eV": 2.42}], "formation_energy_with_fermi_level_at_valence_band_top_eV": {"+2": 1.74, "+1": 2.32, "0": 3.63, "-1": 4.84, "-3": 6.77}, "formation_energy_with_fermi_level_in_mid_gap_eV": 1.47, "growth_for_these_energies": {"chemical_potentials_from_elements_at_0_K_eV": {"Bi": -3.07}, "in_equilibrium_with": ["the phases into which the crystal would decompose, in its place", "solid Bi₁₄O₁₆(SeO₄)₅ (structure by analogy)", "solid Bi₂O(SeO₄)₂ (structure by analogy)", "solid Bi₂O₂(SeO₃) from the Materials Project"]}, "unpaired_electrons": {"+2": 1, "+1": 2, "-3": 0}}, "ground_state": {"method": "r²SCAN", "program": "our DFT code", "energy_above_hull_meV_per_atom": 9, "magnetic_order": "none"}, "notes_on_the_results": {"notes": ["Aligned by the mean electrostatic potential, HSE06's valence-band top lies 0.53 eV below r²SCAN's, and its conduction-band bottom 0.29 eV above r²SCAN's, whose gap is 2.70 eV with the supercell's settings. These values leave out spin–orbit coupling, which narrows the ground state's gap by 0.48 eV. Unless it is said below, a deep level stays put while those edges move, so its depth changes by that edge's shift.", "The level (+1/−3) takes more than one electron at once (negative U), and there the charge 0 lies 0.20 eV higher, −1 lies 0.30 eV higher and −2 lies 0.06 eV higher with its hole self-trapped (and its self-interaction taken out).", "At a charge of −3, its 8 nearest O (at first 2.32 to 2.66 Å away) move by 0.1 to 0.3 Å outwards. At a charge of +1, with two unpaired electrons and 95% of the atoms' spin on two O, one O atom nearby moves 1.1 Å towards the site, and then has 1 O at 1.22 Å, while one other O atom moves 1.1 Å towards the site. At a charge of +2, with one unpaired electron and 88% of the atoms' spin on three O, one O atom nearby moves 1.8 Å towards the site, and then has 2 O at 1.36 Å, while one other O atom moves 0.9 Å towards the site.", "By these energies the crystal can't form from O₂ at 1000 K and 1 bar (−1.10 eV for O), so, of the growths that its competing phases allow, the one that needs the least of that gas is taken, whether or not it is the best. These energies put the crystal 9 meV per atom above its competing phases of other formulas, which is within the functional's error, so it is taken as level with them, which narrows the chemical potentials' range or fixes them.", "At a charge of +1 the defect can capture an electron from the conduction-band bottom, which frees 2.21 eV. Its luminescence isn't settled, since the defect has no clear centre, which the size correction needs for a change of charge with the atoms held, so these numbers are only for information. The energy that the atoms then give to phonons is uncertain, since before they move the captured carrier may lie partly in a band, so it isn't given, and nor is what follows from it. Any error in HSE06's gap passes into these energies. This capture is at the level (+1/0), 1.32 eV above the valence-band top and 2.21 eV below the conduction-band bottom. That isn't among the levels above, since the state at a charge of 0 misses being stable by 0.20 eV where it comes nearest. In that state, with one unpaired electron and 87% of the atoms' spin on three O, one O atom nearby moves 2.5 Å, into the empty site, and then has 2 O at 1.36 Å. The electron is taken from its band's edge, though by this method it first traps itself in this crystal, by 0.52 eV, which would lower the zero-phonon line by as much.", "Where this defect's charge is +2 or +1, an atom has left its site, or a carrier lies some way off, so the defect has no clear centre. The size correction's point charge is then put at whichever of several places, among the defect's parts, makes the correction largest. One point charge describes so extended a defect only roughly, so those energies and their levels are less sure.", "These further numbers aren't settled. A state at a charge of +3 isn't counted, since this method can't put a further, loosely held hole on the same footing as the trapped first one. If it is counted, then by r²SCAN's own states, at +3, +2, +1, 0, −1, −2 and −3, without the trapped one, (+3/+2) lies 0.51 eV above the valence-band top.", "With the Fermi level at the valence-band top, the formation energy is 5.71 eV at a charge of −2. By these runs that charge is never stable.", "With the Fermi level less than 1.27 eV below the conduction-band bottom its energy is below zero, so it would form until it had pushed the Fermi level back.", "By this method, the last hole at a charge of +2 is bound hardly more deeply, if at all, than one that traps itself in the perfect crystal, which gains 0.65 eV with its self-interaction avoided. So it may belong or pass to the host, and that charge may not be stable. Each charge's spin was chosen at a k-point that splits degenerate levels, and in PBEsol unless another came close there, so a higher one may be the true one. Only the nearest neighbours are listed, so longer bonds may be left out. In such a compound of Bi, HSE06's gap may be too wide as well as too narrow, and the levels' depths err with it. The edges' error also passes into the formation energies of charged states, and of those with a shallow or localised carrier.", "The remaining notes are on the crystal's structure and ground state.", "Without spin–orbit coupling, a wide gap in r²SCAN of an oxide of Bi is typically within about 10% of the measured edge of absorption."], "on_the_method": {"known_error": "This sort of defect wasn't checked systematically, but donors' levels deeper than 0.1 eV were 0.4 eV from measured ones on average, and anion vacancies' 0.6 eV; formation energies were 0.5 eV off for Schottky and Frenkel pairs, nearly all in halides, and a like calculation of neutral oxygen vacancies was 0.8 eV off."}}, "run_times": {"this_property": ["Our DFT code, r²SCAN single point, 2 runs (18 atoms): 10 s (36 k-points) and 22 s (160 k-points) on 4 vCPUs (AMD EPYC).", "Our DFT code, HSE06 single point with band energies (18 atoms, 36 k-points, bands at 3 k-points): 70 s on 16 vCPUs (AMD EPYC).", "Our DFT code, r²SCAN single point with band energies (18 atoms, 72 k-points, bands at 4 k-points): 17 s on 4 vCPUs (AMD EPYC).", "Our DFT code, r²SCAN DFPT Γ-point phonons, permittivity and Born charges with their ground state (18 atoms, 75 k-points, further k-points of its own for the field's response): 56 s on 16 vCPUs (AMD EPYC).", "pydefect, finite-size charge corrections, 57 runs: 2 to 5 s each on 4 vCPUs (AMD EPYC), summing to 2.8 min.", "Its runs, timed or not, include those on the perfect crystal, and any on an element, but not those behind its hull of competing phases."]}}